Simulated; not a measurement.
{"formula": "IrAl3", "space_group": "P6_3/mmc", "property": "relaxed structure and formation energy", "method": {"name": "r²SCAN", "program": "dft", "known_error": "On alloys and other crystals with few anions or none in our tests, it missed measured formation enthalpies by 0.05 eV per atom and volumes by 1.5% on average. Its competing phases and elements may have used any of our builds. Put on one zero, their energies agreed within 0.13 meV per atom in nine of ten, but about one magnetic run in fifty ended in another state."}, "notes": ["The values with spin–orbit coupling rest on a further run, with no atom moved. All the others leave it out.", "The hull is built from a list of measured and predicted phases of these elements, in the same method. Most of those were relaxed by a learned potential and then loosely by DFT, which in a few left the potential's cell as it was.", "In our tests the cohesive energies of 22 transition metals missed by 0.4 eV per atom on average, and a compound carries its elements' errors in proportion.", "The states at the Fermi level are averaged over about 0.1 eV.", "A label such as Al1 counts that element's sites, in the structure's order.", "The formation energy is relative to fcc Ir and fcc Al."], "values": {"formation_energy_eV_per_atom": -0.742, "energy_above_hull_meV_per_atom": 0, "cohesive_energy_eV_per_atom": 5.22, "band_gap_eV": 0.0, "states_at_fermi_level_per_eV_per_atom": 0.22, "unenhanced_sommerfeld_coefficient_mJ_per_K2_per_mol_of_atoms": 0.52, "density_g_per_cm3": 7.42, "volume_Å3_per_atom": 15.29, "magnetic_order": "none", "formation_energy_with_spin_orbit_eV_per_atom": -0.735, "band_gap_with_spin_orbit_eV": 0.0, "states_at_fermi_level_with_spin_orbit_per_eV_per_atom": 0.23, "dimensions_of_bonding": 3, "is_polar": false, "nearest_neighbours_Å": {"Ir–Al": 2.47}, "neighbours": {"Ir": "11 Al (3 at 2.47, 2 at 2.55 and 6 at 2.80 Å)", "Al1": "3 Ir at 2.47 Å and 6 Al at 2.80 Å", "Al2": "4 Ir (1 at 2.55 and 3 at 2.80 Å) and 7 Al (1 at 2.64, 3 at 2.76 and 3 at 2.80 Å)"}, "lowest_mixture_of_other_formulas": [{"formula": "Ir8Al21", "space_group": "I4_1/a", "share_of_atoms": 0.725, "formation_energy_eV_per_atom": -0.795, "structure_is_by_analogy": true}, {"formula": "Ir2Al9", "space_group": "P2_1/c", "share_of_atoms": 0.275, "formation_energy_eV_per_atom": -0.549, "structure_is_from": "the Materials Project"}], "energy_above_that_mixture_meV_per_atom": -15}, "structure": {"cell": {"a": 4.271, "c": 7.744}, "sites": [["Ir", "2c", "1/3", "2/3", 0.25], ["Al", "2b", 0, 0, 0.25], ["Al", "4f", "1/3", "2/3", 0.5798]], "relaxed_in": "r²SCAN", "before_relaxation": {"source": "a calculated one from the Alexandria database", "space_group": "Pnma", "cell": {"a": 7.11, "b": 7.688, "c": 4.737}, "sites": [["Ir", "4c", 0.1329, 0.25, 0.0578], ["Al", "4c", 0.4878, 0.25, 0.9316], ["Al", "8d", 0.1663, 0.5634, 0.8926]]}}, "notes_on_the_results": {"notes": ["DFT reaches this structure both by itself and after a learned potential has taken the relaxation's first steps. No distortion of lower symmetry was looked for, except any that an order of spins or orbitals brings, so the crystal may be unstable against one.", "The crystal's relaxation began in space group Pnma with 16 atoms in the primitive cell, and ended within 0.03 Å of the higher symmetry of space group P6_3/mmc.", "Learned potentials relaxed some other structures of this formula and put them higher, and DFT didn't calculate them. The nearest is in space group Pm-3n, and is estimated to lie about 100 meV per atom higher.", "The relaxed crystal is itself among the listed phases, one from the Materials Project, and the Materials Project or the COD lists a sample in that entry's space group, which needn't be the relaxed crystal's.", "No moments survive from a start with parallel spins.", "Its electrons could fill whole bands, but these overlap the next by at least 1.43 eV."]}, "run_times": {"relaxation_and_ground_state": ["The learned potential PET-MAD, first guess at the structure, which DFT may not use (16 atoms): 15 s on 4 vCPUs (AMD EPYC).", "r²SCAN single point, 7 runs: from 4 s (8 atoms, 320 k-points, light settings) to 15 s (16 atoms, 54 k-points, spin-polarised) on 4 vCPUs (AMD EPYC), summing to 61 s.", "r²SCAN single point, 2 runs (16 atoms): 7 s (128 k-points, spin-polarised, light settings) and 8 s (360 k-points) on 16 vCPUs (AMD EPYC).", "r²SCAN relaxation, 4 runs (16 atoms): from 6 s (60 k-points, 2 steps) to 13 s (160 k-points, 5 steps) on 16 vCPUs (AMD EPYC), summing to 42 s.", "r²SCAN relaxation (8 atoms, 405 k-points, 2 steps): 8 s on 4 vCPUs (AMD EPYC).", "r²SCAN single point with band energies (8 atoms, 405 k-points, bands at 155 k-points): 8 s on 4 vCPUs (AMD EPYC).", "r²SCAN single point with density of states (8 atoms, 196 k-points, 1,568-point k-mesh for the density of states): 6 s on 4 vCPUs (AMD EPYC).", "r²SCAN+SOC single point with density of states (8 atoms, 196 k-points, 1,568-point k-mesh for the density of states): 11 s on 16 vCPUs (AMD EPYC).", "Together these used 25 vCPU-minutes."]}}